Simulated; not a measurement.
{"formula": "Bi3In5S12", "space_group": "C2/m", "property": "orbital make-up of the electronic states", "method": {"name": "r²SCAN, with Löwdin's projections of the states", "program": "our DFT code", "known_error": "In our tests on 61 crystals, our DFT code and VASP agreed within 0.05 eV on a centre and 1 point on a share nine times in ten, but another choice of orbitals often changes a share by 10 to 60% of itself, and typically moves a centre by 0.1 eV, or by 0.3 for an early metal's d and 0.7 for a metal's p."}, "notes": ["Our DFT code projects the states on free atoms' orbitals, made orthogonal by Löwdin's method, and our own script averages over energy, so counts and shares are approximate.", "A shell's centre is the mean energy of the middle 80% of its filled states, over all its element's atoms, and its marks are the means around their 10% and 90% points. Its count includes its share of the bonds, so a formally empty shell has one too.", "Energies are from the valence-band top, and states are counted down to −17 eV. A shell may have gaps between its marks, so its centre is a mean and needn't be a level. Weight in a distant band can pull a mark far out, and the centre too.", "The shares of the highest filled and the lowest empty state are means over any states that are degenerate with them. Those within 0.3 eV can differ, since a flatter band nearby can outweigh that state.", "The rest of the states lies in shells that aren't named, such as most elements' outer s, or in no orbital, as between the atoms.", "These states are calculated without spin–orbit coupling, which would split Bi 6p and In 5p.", "The remaining notes are on the crystal's structure and ground state.", "With spin–orbit coupling a gap in r²SCAN is usually too narrow, so it needn't be nearer the real one than the gap without."], "caution": "The crystal's structure or ground state is in some doubt; see the notes after the results.", "values": {"filled_shells": {"Bi 6s": {"electrons_per_atom": 1.9, "centre_eV": -9.95, "lower_mark_eV": -13.5, "upper_mark_eV": -3.7}, "Bi 6p": {"electrons_per_atom": 2.2, "centre_eV": null, "lower_mark_eV": null, "upper_mark_eV": -1.5}, "In 5s": {"electrons_per_atom": 0.9, "centre_eV": -5.88, "lower_mark_eV": -12.6, "upper_mark_eV": -3.3}, "In 5p": {"electrons_per_atom": 1.5, "centre_eV": null, "lower_mark_eV": null, "upper_mark_eV": -1.5}, "S 3p": {"electrons_per_atom": 4.6, "centre_eV": -2.15, "lower_mark_eV": -4.9, "upper_mark_eV": -0.5}}, "shares_within_0.3_eV_of_the_valence_band_top_percent": {"S 3p": 92, "Bi 6s": 2, "Bi 6p": 1, "In 5p": 1, "the rest": 3}, "shares_within_0.3_eV_of_the_conduction_band_bottom_percent": {"S 3p": 37, "In 5s": 36, "Bi 6p": 9, "In 5p": 7, "Bi 6s": 1, "the rest": 10}, "shares_of_the_highest_filled_state_percent": {"S 3p": 93, "Bi 6s": 3, "In 5p": 1, "Bi 6p": 1, "the rest": 2}, "shares_of_the_lowest_empty_state_percent": {"S 3p": 34, "In 5s": 33, "Bi 6p": 15, "In 5p": 7, "the rest": 11}}, "structure": {"cell": {"a": 33.419, "b": 3.892, "c": 14.47, "beta": 90.38}, "sites": [["Bi", "4i", 0.1345, 0, 0.4852], ["Bi", "4i", 0.3228, 0, 0.7699], ["Bi", "4i", 0.447, 0, 0.2904], ["In", "2a", 0, 0, 0], ["In", "2c", 0, 0, 0.5], ["In", "4i", 0.0698, 0, 0.2199], ["In", "4i", 0.2179, 0, 0.916], ["In", "4i", 0.3265, 0, 0.28], ["In", "4i", 0.4021, 0, 0.0059], ["S", "4i", 0.0057, 0, 0.3187], ["S", "4i", 0.0621, 0, 0.9015], ["S", "4i", 0.1144, 0, 0.6816], ["S", "4i", 0.1251, 0, 0.1029], ["S", "4i", 0.1931, 0, 0.3481], ["S", "4i", 0.2216, 0, 0.7372], ["S", "4i", 0.2277, 0, 0.0902], ["S", "4i", 0.3184, 0, 0.4591], ["S", "4i", 0.3376, 0, 0.1015], ["S", "4i", 0.397, 0, 0.6897], ["S", "4i", 0.4473, 0, 0.473], ["S", "4i", 0.4661, 0, 0.8946]], "relaxed_in": "r²SCAN", "starting_structure": "a calculated one from the Materials Project"}, "ground_state": {"method": "r²SCAN", "program": "our DFT code", "energy_above_hull_meV_per_atom": 10, "magnetic_order": "none"}, "notes_on_the_results": {"notes": ["Part of Bi 6p lies far down, among the s bands, which pull its lower mark down to −11.3 eV, and can pull its centre too, which comes out at −3.89 eV, so neither is given as a value.", "Part of In 5p lies far down, among the s bands, which pull its lower mark down to −12.9 eV, and can pull its centre too, which comes out at −6.05 eV, so neither is given as a value.", "The remaining notes are on the crystal's structure and ground state.", "The ground state's band edges weren't searched for again with spin–orbit coupling, so its gap with that may be too wide.", "Spin–orbit coupling narrows the gap in r²SCAN little, if at all. In our tests on such compounds of Pb, Bi or Po, that gap was typically 20 to 30% narrower than HSE06's, which may itself be too wide."]}, "run_times": {"this_property": ["Our DFT code, r²SCAN single point with density of states (40 atoms, 147 k-points, 784-point k-mesh for the density of states): 6.0 min on 16 vCPUs (AMD EPYC)."]}}